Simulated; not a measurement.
{"formula": "RbBr", "space_group": "Fm-3m", "property": "relaxed structure and ground state", "method": {"name": "PBE0", "program": "dft", "in_general": "The crystal is relaxed with density functional theory in a plane-wave PAW code, using PBE0, a hybrid functional with a quarter of exact exchange, with spin. DFT starts from a learned potential's guess (PET-MAD or PET-OMat) where that lies near the starting structure, and from the starting structure too where the guess goes far. A few collinear magnetic orders are tried wherever a moment survives, and the relaxation keeps the starting symmetry unless such an order lowers it. All this is at 0 K, for perfectly ordered crystals, without zero-point energy, spin–orbit coupling, a Hubbard U or long-range dispersion forces. Here r²SCAN relaxes each crystal first and searches its magnetic orders. PBE0 then relaxes it again on a coarser k-mesh, and its energy is corrected to the usual mesh by the change that r²SCAN shows between the two. In HSE06, where we tested it, that leaves an error of about 2 meV per atom in an insulator, and up to 20 in a metal. Where both functionals give a crystal no moments and a gap of over 0.15 eV, and r²SCAN shows that the coarser mesh displaces its structure, that is corrected in the same way."}, "structure": {"cell": {"a": 6.97}, "sites": [["Rb", "4a", 0, 0, 0], ["Br", "4b", 0.5, 0.5, 0.5]], "relaxed_in": "PBE0", "starting_structure": "a measured one from the Crystallography Open Database", "before_relaxation": {"space_group": "Fm-3m", "cell": {"a": 6.877}, "sites": [["Rb", "4a", 0, 0, 0], ["Br", "4b", 0.5, 0.5, 0.5]]}}, "values": {"volume_Å3_per_atom": 42.33, "density_g_per_cm3": 3.24, "formation_energy_eV_per_atom": -1.914, "band_gap_eV": 6.11, "least_direct_gap_eV": 6.11, "magnetic_order": "none"}, "measured": ["Measured at an unlisted temperature: a = 6.877 Å (source paper unknown; COD 9009737). That cell is probably in the old kX units, and so may be 0.2% too short. The relaxed volume is 4.1% larger.", "That cell is probably in kX units, and so 0.2% too short, which makes its volume 0.6% too small."], "notes_on_the_results": {"notes": ["Relaxed RbBr: space group Fm-3m, 2 atoms in the primitive cell, 42.33 Å³ per atom, 3.24 g/cm³", "Neighbours: Rb has 6 Br at 3.49 Å [RbBr₆ octahedron]. Br has 6 Rb at 3.49 Å.", "Formation energy: −1.914 eV per atom, from bcc Rb (space group Im-3m) and solid Br₂ (space group Cmce).", "Magnetism: no moments.", "r²SCAN had relaxed the crystal to 41.53 Å³ per atom.", "Band gap (PBE0): 6.11 eV, direct, at Γ. On this structure r²SCAN's gap is 4.84 eV, and direct."]}, "run_times": {"this_calculation": ["r²SCAN single point, 3 runs (2 atoms): from 1 s (432 k-points) to 2 s (5×5×5 k-mesh, spin-polarised) on 4 vCPUs (Intel Xeon), summing to 4 s.", "r²SCAN relaxation, 2 runs (2 atoms): 2 s (5×5×5 k-mesh, 4 steps) and 2 s (8×8×8 k-mesh, 2 steps) on 4 vCPUs (Intel Xeon).", "PBE0 relaxation (2 atoms, 4×4×4 k-mesh, 4 steps): 7 s on 16 vCPUs (Intel Xeon).", "r²SCAN single point with band energies, 2 runs (2 atoms, 5×5×5 k-mesh): 2 s (bands at 47 k-points) and 2 s (bands at 2 k-points) on 4 vCPUs (Intel Xeon).", "PBE0 single point (2 atoms, 4×4×4 k-mesh): 3 s on 16 vCPUs (Intel Xeon).", "Together these used 3.5 vCPU-minutes."]}}